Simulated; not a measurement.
{"formula": "FeCo3", "space_group": "P4/mmm", "property": "relaxed structure and formation energy", "method": {"name": "r²SCAN", "program": "dft", "known_error": "On magnetic metals in our tests, it missed measured formation enthalpies by 0.08 eV per atom and volumes by 2% on average. Its competing phases and elements may have used one too. Put on one zero, their energies agreed within 0.13 meV per atom in nine of ten, but about one magnetic run in fifty ended in another state."}, "notes": ["A learned potential took the relaxation's first steps, and DFT finished it. No distortion of lower symmetry was looked for, except any that an order of spins or orbitals brings, so the crystal may be unstable against one.", "The hull is built from a list of measured and predicted phases of these elements, in the same method. Most of those were relaxed by a learned potential and then loosely by DFT, which in a few left the potential's cell as it was.", "In our tests the cohesive energies of 22 transition metals missed by 0.4 eV per atom on average, and a compound carries its elements' errors in proportion.", "The states at the Fermi level are averaged over about 0.1 eV.", "A label such as Co1 counts that element's sites, in the structure's order.", "The formation energy is relative to ferromagnetic bcc Fe and ferromagnetic fcc Co (lower in r²SCAN than its usual form).", "The relaxed crystal is itself among the listed phases, one from the Materials Project.", "r²SCAN puts the magnetic metals Cr, Fe and Co too low in energy beside many of their compounds, so one that has been made can seem unstable, most of all where that element is among its competing phases. In our tests, the formation energies of CoSb, Co₂P, Zr₂Co, HfCo₂, FeGe, FeSi and Cr₃Si lay about 0.1 to 0.2 eV per atom above measured ones, but those of Pt's alloys with Cr or Fe (CrPt₃, FePt, FePt₃ and Fe₃Pt) lay about as far below.", "r²SCAN can give a metal moments that are too large, or that the real one lacks, and can choose the wrong order."], "values": {"formation_energy_eV_per_atom": 0.0, "energy_above_hull_meV_per_atom": 110, "cohesive_energy_eV_per_atom": 4.71, "band_gap_eV": 0.0, "states_at_fermi_level_per_eV_per_atom": 0.62, "unenhanced_sommerfeld_coefficient_mJ_per_K2_per_mol_of_atoms": 1.46, "density_g_per_cm3": 8.71, "volume_Å3_per_atom": 11.09, "magnetic_order": "ferromagnetic", "kind_of_order_is_decided_in_this_method": true, "net_moment_μB_per_formula_unit": 8.23, "dimensions_of_bonding": 3, "is_polar": false, "nearest_neighbours_Å": {"Co–Co": 2.46, "Fe–Fe": 2.47}, "neighbours": {"Fe": "4 Fe at 2.47 Å and 8 Co at 2.58 Å [cuboctahedron]", "Co1": "12 Co (8 at 2.46 and 4 at 2.47 Å) [cuboctahedron]", "Co2": "8 Co (4 at 2.46 and 4 at 2.47 Å) and 4 Fe at 2.58 Å [cuboctahedron]"}, "lowest_mixture_of_other_formulas": [{"formula": "Fe3Co4", "space_group": "I4/mmm", "share_of_atoms": 0.583, "formation_energy_eV_per_atom": -0.189, "structure_is_from": "Alexandria"}, {"formula": "Co", "share_of_atoms": 0.417}], "energy_above_that_mixture_meV_per_atom": 110}, "structure": {"cell": {"a": 2.473, "c": 7.252}, "sites": [["Fe", "1a", 0, 0, 0], ["Co", "1b", 0, 0, 0.5], ["Co", "2h", 0.5, 0.5, 0.261]], "relaxed_in": "r²SCAN", "before_relaxation": {"source": "a calculated one from the Materials Project", "space_group": "P4/mmm", "cell": {"a": 2.466, "c": 7.063}, "sites": [["Fe", "1a", 0, 0, 0], ["Co", "1b", 0, 0, 0.5], ["Co", "2h", 0.5, 0.5, 0.2546]]}}, "notes_on_the_results": {"notes": ["Another structure of this formula, one from the Materials Project in space group Pm-3m, lies 14 meV per atom below the crystal. That structure has a formation energy of −0.013 eV per atom and 11.1 Å³ per atom, and is listed with 4 atoms in its primitive cell. On its own mesh of k-points, that structure's gap is zero in r²SCAN."]}, "run_times": {"relaxation_and_ground_state": ["The learned potential PET-OMat, first guess at the structure, which DFT may not use (4 atoms): 10 s on 4 vCPUs (Intel Xeon).", "r²SCAN single point, 16 runs: from 4 s (4 atoms, 196 k-points, spin-polarised) to 45 s (8 atoms, 486 k-points, spin-polarised, light settings) on 4 vCPUs, summing to 4.5 min.", "r²SCAN single point, 4 runs (8 atoms, spin-polarised, light settings): from 6 s (512 k-points) to 13 s (486 k-points) on 16 vCPUs (AMD EPYC), summing to 34 s.", "r²SCAN relaxation, 3 runs (4 atoms, 864 k-points, spin-polarised): from 10 s to 19 s (both of those: 5 steps) on 4 vCPUs (AMD EPYC), summing to 47 s.", "r²SCAN relaxation, 4 runs (spin-polarised): from 16 s (8 atoms, 432 k-points, 7 steps) to 25 s (4 atoms, 4,704 k-points, 7 steps) on 16 vCPUs (AMD EPYC), summing to 79 s.", "r²SCAN single point (4 atoms, 968 k-points, spin-polarised, light settings): 76 s on 4 vCPUs (AMD EPYC).", "r²SCAN single point with band energies (4 atoms, 4,704 k-points, bands at 403 k-points, spin-polarised): 15 s on 16 vCPUs (AMD EPYC).", "Together these used 61 vCPU-minutes."]}}